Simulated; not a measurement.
{"film": "amorphous In–Ga–Zn oxide (In:Ga:Zn = 4:2:3)", "defect": "one added H", "series": "Added H atoms in amorphous In–Ga–Zn oxide (In:Ga:Zn = 4:2:3), from site to site", "method": "Plane-wave PAW DFT in our DFT code, at the one k-point (¼, ¼, ¼) and at the film's own fixed lattice. r²SCAN found the structures, with the middle of a smooth cutoff at 330 eV in the searches and then at 540 eV. HSE06, DD-PBE0 and HISS are single points at those structures, at 510 eV. DD-PBE0 has 1/ε∞ = 0.267 of exact exchange, by the film's calculated ε∞, and HISS is a double range-separated hybrid. An even number of electrons was relaxed without spin, and then tested for a lower magnetic state in r²SCAN, but in the hybrids only at saddles with a narrow gap. \"HSE06, relaxed\" is no single point, but has each structure converged again in HSE06. At each charge DFT relaxed starting structures about the site, and for a full shell that stayed there a learned potential proposed more. The lowest form at the site was taken, which needn't be the lowest in the cell. Where hops were searched, it then settled, step by step, into any lower minimum that it reaches with its electrons kept, either over less than 0.2 eV or, if that minimum is no hop away, by a way no higher than its lowest hop. Values are for the settled form unless they say otherwise. H was searched throughout one sphere, of radius 3.5 Å about an O, so its forms lie at different places. At +1 it's a hydroxyl. At −1 it was searched as H⁻ on metal, and separately as a hydroxyl beside two electrons that metals trap within 4.2 Å of the H, and a level takes the lower of those in each method unless it says otherwise. That second search mostly began by drawing two metals together as the O between them made way. It had no learned potential, hops or settling, so how fast its form arises is unknown, and charge 0 wasn't started from it. A formation energy has the Fermi level at the conduction edge, counts O from ½O₂ and H from ½H₂ at rest, and has Kumagai and Oba's correction for a charge's images. A level (q/q′) is the Fermi level at which those charges tie. Levels are counted from the same method's conduction edge in the perfect cell, with its atoms at rest, so a negative one is in the gap and a positive one in the band. That edge is at Γ, from a 2×2×2 mesh. Electrons that spread over more than a quarter of the atoms are the band's, and give no value. Atoms' shares and charges, lengths and harmonic wavenumbers are r²SCAN's. A free energy adds the ideal gas and three modes for each atom that comes or goes, and no other change in the film's vibrations or edges. To see whether the glass itself had relaxed, each full shell's form was undone, with any missing O put back in the best of up to 25 holes. A form one hop away wasn't, and may include such a gain. It's the end of one of the lowest few hops, and others may end lower. In, Ga and Zn count as bonded to O within 2.65, 2.35 and 2.5 Å, and to H within 2.45, 2.2 and 2.25. A bond to O is broken or made if it passes that by 0.15 Å on both sides. Coordinates are in Å from the O, the vacant site, the H or the middle of two H.", "film's_making": "The film is modelled by 6 cubic, periodic and stoichiometric cells of 168 atoms, with no surface and no hydrogen of their own. A learned potential cooled each from a melt, at 10 K/ps from 1,900 to 700 K, at no pressure. 2 more of this film's cells were dropped for beginning to crystallise. r²SCAN relaxed the cells to zero pressure, though a cube keeps a shear stress of about 1 GPa, and aged them: it put a vacancy (neutral, and +2) or a proton at each O, or a hydride beside each metal atom, relaxed, undid that and relaxed again, and kept any form that was over 0.04 eV lower with no O–O or metal–metal bond. A wider search can still find lower ones. A sputtered or ALD film isn't made so, and its structure may differ.", "known_errors": "At 34 sites r²SCAN's search was repeated with twice the effort and another seed. Of their 60 forms, 49 kept their energy within 0.05 eV. Seven came out lower, by up to 0.4 eV (about 30% of r²SCAN's gap), and four higher, by up to 0.75. Forms in five compositions were relaxed again in cells eight times as large, in r²SCAN at the lower cutoff and with no new search. Some bare vacancies then gave their electrons to the band, and fell by 0.4 to 1.5 eV (30% of r²SCAN's gap or more), so the small cell can hold forms that a film wouldn't. They were all three neutral ones whose filled level lay within 0.3 eV of the conduction edge, three of 13 from there to 0.7, and seven of nine at +1 within 0.6, but none of 13 deeper forms. With electrons kept at the defect, 39 levels moved by 0.05 eV (root mean square; 4% of that gap), and 81 formation energies by 0.06, but 20 others, in which more than five atoms move over 0.5 Å, by 0.18 (15%). At the same structures, 16 r²SCAN levels differed in VASP by 0.04 eV, and 40 formation energies by 0.07 (root mean squares; 3 and 5% of the gap). From each method's conduction edge, 29 levels lay on average 0.57 eV higher in r²SCAN than in the RPA with G₀W₀'s edge, and 0.40 higher in HSE06 (19 and 14% of G₀W₀'s gap). DD-PBE0's and HISS's differed from the RPA's by 2 and 5% of it (root mean squares), though their gaps are 17% wider. Those tests were made before the hydroxyl was searched at −1. With about twice the starts its energy stayed within 0.05 eV at 17 of 24 sites, fell at six, by up to 0.3 eV (about 25% of r²SCAN's gap), and rose at one, by 0.4. A site then also starts from the whole cell's other minima, which lowered about one in eight, by a median of 0.3 eV and up to 1.2. Others may be missed by as much. In cells eight times as large, 20 forms with two electrons trapped beside one H were relaxed again too. Five of the nine whose filled level lay over r²SCAN's conduction edge or within 0.3 eV of it gave them to the band, but none of 11 deeper ones. With their electrons kept, their levels moved by 0.05 eV (root mean square; 3% of r²SCAN's gap). With the hydroxyl, 13 r²SCAN levels differed in VASP by 0.02 eV (2% of the gap), and 11 lay on average 0.57 eV over the RPA's, HSE06's 0.36 over, DD-PBE0's 0.04 under and HISS's 0.06 over (19, 12, 1 and 2% of G₀W₀'s gap). The correction for images puts its whole charge at the H, which by a model of two point charges lowers its level by about 0.02 eV.", "lab_check": "We found no measured thermodynamic level or formation energy of this defect in an amorphous film, so those and their trends with composition are unchecked. r²SCAN and HSE06 make H a shallow donor in crystalline ZnO, In₂O₃ and β-Ga₂O₃, as H or muonium is observed to be, while DD-PBE0 and HISS put its (+1/−1) level 0.3 eV under β-Ga₂O₃'s conduction edge. In dense amorphous InGaZnO₄ each method makes the lowest H⁺ stabler than the lowest H⁻ up to the conduction edge, in all eight cells, and in HSE06 no neutral atom was stable at any of 58 sites, as measured carriers and muons imply. A hydroxyl beside two trapped electrons, which was searched after that check, is stabler than the cell's lowest H⁺ at the edge in one of them in DD-PBE0 and HISS, and in none in r²SCAN or HSE06. With no bar set, H⁻'s filled level there (at the 50 or so sites where it stood out from the valence band) was on average 27% shallower in HSE06 than a measured state that grows with H but may be OH's, and 3 to 6% deeper in HISS and DD-PBE0. Five of hydrogen's harmonic wavenumbers in crystalline ZnO and In₂O₃ were 5.3% from measured ones in r²SCAN (root mean square, with the stretches' anharmonicity taken out), which just misses our bar of 5%. HSE06's gap of amorphous InGaZnO₄ is 21% under measured ones, and DD-PBE0's and HISS's are 8 to 9% over.", "cell": {"atoms": "In32 Ga16 Zn24 O96", "side_Å": 12.96, "film's_density_g/cm³": 6.04}, "site": "cell 4, site 132, an O that was chosen at random, apart from its cell's others", "cell's_gap_eV": {"r²SCAN": 1.03, "HSE06": 2.09, "DD-PBE0": 2.94, "HISS": 3.02, "HSE06, relaxed": 2.14}, "calculated_static_permittivity_in_the_correction": 13.1, "charges": [{"charge": "+1", "starting_structures": "53, of which 13 went to another place or bonding", "hydrogen_is": "a hydroxyl", "hydrogen": [{"nearest_O_Å": 0.973, "next_O_Å": 2.06, "between_those_O_Å": 3.02, "nearest_O's_metals": "Zn at 2.02 Å (5 O), Zn at 2.03 Å (4 O), In at 2.45 Å (6 O)", "Bader_charge_e": 0.55}], "from_the_chosen_site_Å": 2.74, "film's_change": {"furthest_move": "In by 0.38 Å"}, "atoms_within_3.5_Å_xyz": "H 0.00 0.00 0.00; O -0.30 0.71 -0.59; O 0.33 -1.71 1.09; Zn -0.78 2.10 0.79; In 0.71 -2.22 -0.88; Zn 1.09 0.92 -2.06; In 1.17 -0.22 2.30; In -2.51 -0.33 -0.70; O -1.22 -1.78 -1.55; O -0.60 0.99 2.44; O 2.75 0.01 0.89; O 1.58 -0.95 -2.35; O -2.84 1.23 0.68; O 1.39 2.84 0.73; O -2.56 -1.56 1.29", "H's_wavenumbers_cm⁻¹": [3563, 986, 784], "formation_energy_eV": {"r²SCAN": -0.8, "HSE06": -0.66, "DD-PBE0": -0.31, "HISS": -0.36, "HSE06, relaxed": -0.64}, "of_which_the_images'_correction_in_r²SCAN_eV": 0.12, "to_add_for_a_free_energy_eV": {"for its H, against 0.05 bar of H₂": {"100 °C": 0.45, "250 °C": 0.57}}}, {"charge": "0", "searched_without": "any start from the hydroxyl beside trapped electrons, which with one electron may be a form too, and the lowest", "starting_structures": "2, of which 2 gave electrons to the conduction band", "no_form": "r²SCAN found none here, and the hybrids weren't tried."}, {"charge": "−1", "searched_as": "H⁻ on metal", "starting_structures": "45, of which 7 went to another place or bonding and 13 gave electrons to the conduction band", "hydrogen_is": "H on metal", "hydrogen": [{"nearest_O_Å": 2.299, "its_metals": "Zn at 1.63 Å (3 O), In at 1.92 Å (5 O), In at 2.40 Å (5 O)", "Bader_charge_e": -0.45}], "from_the_chosen_site_Å": 2.49, "film's_change": {"furthest_move": "O by 0.98 Å", "move_over_0.5_Å": "5 O and 1 Zn", "bonds_broken": "1 In–O, 1 Ga–O and 3 Zn–O", "bonds_made": "1 In–O and 1 Zn–O"}, "atoms_within_3.5_Å_xyz": "H 0.00 0.00 0.00; Zn 1.28 -0.92 -0.42; In -1.91 0.09 0.14; O 0.84 1.61 -1.41; In 0.53 2.27 0.58; O 1.10 -2.03 1.30; O -1.33 -0.84 2.14; O -1.76 -1.98 -0.45; O 1.64 0.94 1.97; O -1.46 1.91 1.29; O -2.41 0.84 -1.73; In 0.54 -0.47 3.05; O 3.11 0.06 -0.53; O 1.44 -2.33 -1.74; In -0.87 -2.82 1.35; In -1.02 2.25 -2.40", "H's_wavenumbers_cm⁻¹": [1655, 956, 639], "highest_filled_Kohn–Sham_level_with_over_8%_on_H,_where_near_or_over_the_valence_edge_eV": {"r²SCAN": -0.78, "HSE06": -1.69, "DD-PBE0": -2.53, "HISS": -2.51, "HSE06, relaxed": -1.73}, "formation_energy_eV": {"r²SCAN": 1.84, "HSE06": 1.63, "DD-PBE0": 1.26, "HISS": 1.21, "HSE06, relaxed": 1.6}, "of_which_the_images'_correction_in_r²SCAN_eV": 0.1, "a_lower_form_one_hop_away": {"hop": "H moves among the metals", "barrier_in_r²SCAN_eV": 0.4, "formation_energy_eV": {"r²SCAN": 1.63, "HSE06": 1.46, "DD-PBE0": 1.08, "HISS": 1.07, "HSE06, relaxed": 1.43}}}, {"charge": "−1", "searched_as": "a hydroxyl beside two trapped electrons", "starting_structures": "97, of which 7 went to another place or bonding, 64 gave electrons to the conduction band and 13 trapped their charge elsewhere in the film", "hydrogen_is": "a hydroxyl", "hydrogen": [{"nearest_O_Å": 1.003, "next_O_Å": 1.64, "between_those_O_Å": 2.61, "nearest_O's_metals": "In at 2.11 Å (6 O), Zn at 2.17 Å (5 O), In at 2.27 Å (6 O)", "Bader_charge_e": 0.63}], "trapped_electrons": {"of_the_highest_filled_level": "In with 3 O has 21% (and gains 0.75 e), Zn with 3 O has 16% (and gains 0.37 e)", "closest_of_those_metals": "In–Zn at 2.65 Å, against 3.86 in the perfect film"}, "from_the_chosen_site_Å": 3.41, "film's_change": {"furthest_move": "In by 1.61 Å", "move_over_0.5_Å": "1 In and 2 O", "bonds_broken": "3 In–O and 1 Zn–O"}, "atoms_within_3.5_Å_xyz": "H 0.00 0.00 0.00; O 0.91 -0.38 -0.18; O -1.45 0.27 0.71; In 1.18 -1.51 1.76; O -0.70 2.15 -1.45; Zn -2.70 -0.22 -0.63; In 1.25 -1.89 -1.61; In -1.45 2.42 0.50; O 0.69 0.19 2.85; Zn 2.91 0.45 -0.20; In -1.37 0.07 2.86; O -0.87 -2.05 2.48; O 1.12 -3.13 0.40; O 0.25 3.02 1.60; O -2.25 -0.43 -2.58; In -0.81 0.96 -3.23; O 3.06 -0.58 1.54; O 0.67 -0.77 -3.33", "H's_wavenumbers_cm⁻¹": [2958, 1066, 916], "trapped_electrons'_Kohn–Sham_level_eV": {"r²SCAN": -0.17, "HSE06": -0.72, "DD-PBE0": -1.49, "HISS": -1.19, "HSE06, relaxed": -0.8}, "formation_energy_eV": {"r²SCAN": 1.01, "HSE06": 0.68, "DD-PBE0": 0.31, "HISS": 0.29, "HSE06, relaxed": 0.63}, "of_which_the_images'_correction_in_r²SCAN_eV": 0.11, "to_add_for_a_free_energy_eV": {"for its H, against 0.05 bar of H₂": {"100 °C": 0.42}}, "relaxed_at_+1,_in_r²SCAN_at_the_lower_cutoff": {"over_the_form_given_at_+1_eV": 0.41, "film's_furthest_atom_from_its_first_place_Å": 1.44}}], "level_(+1/−1)_from_the_conduction_edge_eV": {"r²SCAN": 0.91, "HSE06": 0.67, "DD-PBE0": 0.31, "HISS": 0.32, "HSE06, relaxed": 0.63}, "that_level_with_each_form_at_−1_eV": {"searched as H⁻ on metal": {"r²SCAN": 1.32, "HSE06": 1.15, "DD-PBE0": 0.78, "HISS": 0.78, "HSE06, relaxed": 1.12}, "searched as a hydroxyl beside two trapped electrons": {"r²SCAN": 0.91, "HSE06": 0.67, "DD-PBE0": 0.31, "HISS": 0.32, "HSE06, relaxed": 0.63}}, "that_level_with_the_lower_forms_one_hop_away_eV": {"r²SCAN": 0.91, "HSE06": 0.67, "DD-PBE0": 0.31, "HISS": 0.32, "HSE06, relaxed": 0.63}, "stable_charge_at_the_conduction_edge,_before_any_hop": {"r²SCAN": "+1", "HSE06": "+1", "DD-PBE0": "+1", "HISS": "+1", "HSE06, relaxed": "+1"}, "those_methods_agree_on_it": true, "notes": ["In the first form at −1, the film doesn't go back once the defect is undone, but in r²SCAN stays 0.10 eV over where it began.", "In the second form at −1, in r²SCAN, the highest filled level lies over the conduction edge or within 0.3 eV of it, so in a larger cell the band may take its electrons."], "note_on_the_runs": "A run of rough relaxations has up to four, with the time of all and the steps of the longest.", "run_times": ["rough r²SCAN relaxations of a search, in our DFT code, 31 runs (168 to 169 atoms): 72 to 612 s each on 8 vCPUs (AMD EPYC).", "relaxations with a learned potential, and not DFT, 2 runs (169 atoms): 6 to 12 s each on one shared H100.", "r²SCAN relaxation and single point, in our DFT code, 4 runs (168 to 169 atoms): 199 to 490 s each on 8 vCPUs (AMD EPYC, Intel Xeon).", "single points in HSE06, DD-PBE0, HISS, with the search for lower states, in our DFT code, 3 runs (168 to 169 atoms): 37 to 65 s each on one H200.", "HSE06 relaxation and single point, in our DFT code, 3 runs (168 to 169 atoms): 22 to 31 s each on one H200.", "r²SCAN force constants by finite differences, in our DFT code, 3 runs (169 atoms): 263 to 520 s each on 8 vCPUs (AMD EPYC).", "the molecule H₂ in each method, in our DFT code (2 atoms): 179 s on 8 vCPUs (AMD EPYC).", "rough r²SCAN relaxations of a search, in our DFT code, 27 runs (168 to 169 atoms): 164 to 2,070 s each on 4 vCPUs (AMD EPYC, Intel Xeon).", "single points in HSE06, DD-PBE0, HISS, with the search for lower states, in our DFT code (169 atoms): 44 s on one H100.", "HSE06 relaxation and single point, in our DFT code (169 atoms): 31 s on one H100.", "r²SCAN relaxation and single point, in our DFT code (168 atoms): 13 s on one H200.", "single points in r²SCAN, HSE06, DD-PBE0, HISS, with the search for lower states, in our DFT code (168 atoms): 120 s on one H200.", "single points in HSE06, with the search for lower states, in our DFT code (168 atoms): 39 s on one H200."]}